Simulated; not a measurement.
{"formula": "Li2FeO3", "space_group": "C2/m", "property": "refractive index and optical absorption", "method": {"name": "r²SCAN+U by independent particles, moved to HSE06's gap, without excitons, local fields, phonons or spin–orbit coupling", "program": "dft", "known_error": "We have no test on magnets, and in our tests on 54 other crystals with direct gaps over 1.2 eV, it missed the refractive index measured below the gap by 3% on average."}, "notes": ["The onsets share the error of HSE06's gap. In our tests on 44 magnetic insulators of 3d metals, HSE06 missed the measured gap, mostly an edge of absorption, by 0.7 eV on average, and was usually too wide.", "The remaining notes are on the crystal's structure and ground state.", "In our tests on oxides, the gap in r²SCAN with a U missed measured ones by 0.5 eV on average, and was about as often too wide as too narrow.", "r²SCAN+U can choose the wrong magnetic order, or give one to a crystal that really has none."], "caution": "Some of these results are doubtful; see the notes after them.", "structure": {"cell": {"a": 5.202, "b": 8.362, "c": 5.172, "beta": 113.7}, "sites": [["Li", "2a", 0, 0, 0], ["Li", "2d", 0, 0.5, 0.5], ["Li", "4g", 0, 0.3351, 0], ["Fe", "4h", 0, 0.1708, 0.5], ["O", "4i", 0.2091, 0, 0.7317], ["O", "8j", 0.239, 0.3207, 0.7277]], "relaxed_in": "r²SCAN+U (U = 2.5 eV on Fe)", "starting_structure": "a calculated one from the Materials Project"}, "values": {"refractive_index_at_long_wavelengths": 2.36, "electronic_permittivity": 5.56, "refractive_index_at_589_nm": 2.6, "refractive_index_at_589_nm_by_polarisation": {"at 26° from c": 2.13, "at 49° from a": 2.69, "along b": 2.9}, "birefringence_at_long_wavelengths": 0.579, "birefringence_at_589_nm": 0.764, "abbe_number": null, "onset_of_direct_absorption_at_1_per_μm_eV": 2.39, "onset_above_band_gap_eV": 0.13, "onset_of_direct_absorption_at_10_per_μm_eV": 3.22, "direct_absorption_at_589_nm_per_μm": 0, "efficiency_of_an_ideal_solar_cell_0.5_μm_thick_by_direct_absorption_percent": 13.4}, "ground_state": {"method": "r²SCAN+U", "program": "dft", "energy_above_hull_meV_per_atom": 1, "magnetic_order": "antiferromagnetic"}, "notes_on_the_results": {"notes": ["Every transition is moved up by 1.16 eV, which makes the least direct gap 2.30 eV, as in HSE06. The band gap in HSE06 is 2.26 eV, and without phonons nothing is absorbed between the two.", "The transition across r²SCAN+U's least direct gap is forbidden or nearly so: its Kane energy 2|p|²/m is under 0.01 eV. No transition at that point up to 3.0 eV higher has a mean Kane energy of 1 eV.", "Some polarisation reaches 1 per μm at 2.35 eV, and at 2.44 eV all of them do, a spread of 0.08 eV. The first polarisation lies at 7° from c and the last nearly perpendicular to the bc plane, 89° apart.", "Up to 9 eV, the mean ε₂, smoothed by 0.1 eV, has peaks of 1.1 at 2.7 eV, 9.2 at 3.6 eV and 7.9 at 5.3 eV.", "The mean index rises by 0.3187 from 656 to 486 nm, for an Abbe number of 5.0, which doesn't count, since the crystal absorbs at or near those wavelengths.", "Sunlight (AM1.5G) offers 9.6 mA/cm² above the band gap of 2.26 eV, of which a film 500 nm thick on a mirror, with no reflection at its front, absorbs 7.5. With only the radiative loss of a perfect absorber with that gap, a film's efficiency would be 13.4%. That is as uncertain as the absorption near the edge.", "The shift exceeds the gap that it corrects, so the strength of the absorption near the edge is uncertain. Where that absorption is strong, the index is uncertain too, even at long wavelengths. In a magnet one shift for all transitions is crude, and those within an ion's own shell, which colour many such crystals, are missing."]}, "run_times": {"this_property": ["HSE06 single point with band energies (24 atoms, 32 k-points, bands at 6 k-points, spin-polarised): 28 s on 16 vCPUs (Intel Xeon).", "r²SCAN+U single point with independent-particle optics (24 atoms, 180 k-points, 154 bands, k·p interpolation between the k-points, spin-polarised): 2.1 min on 16 vCPUs (Intel Xeon).", "r²SCAN+U single point with independent-particle optics (24 atoms, 180 k-points, 1 k-point for the optics, 49 empty bands, spin-polarised): 32 s on 16 vCPUs (Intel Xeon).", "Together these used 50 vCPU-minutes."]}}